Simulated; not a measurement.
{"formula": "Mg2Ir4AlSi3", "space_group": "P-4m2", "property": "relaxed structure and formation energy", "method": {"name": "r²SCAN", "program": "our DFT code", "known_error": "On alloys and other crystals with few anions or none in our tests, it missed measured formation enthalpies by 0.05 eV per atom and volumes by 1.5% on average. Its competing phases and elements may have used any of our builds. Put on one zero, their energies agreed within 0.13 meV per atom in nine of ten, but about one magnetic run in fifty ended in another state."}, "notes": ["A learned potential took the relaxation's first steps, and DFT finished it. No distortion of lower symmetry was looked for, except any that an order of spins or orbitals brings, so the crystal may be unstable against one.", "The values with spin–orbit coupling rest on a further run, with no atom moved. All the others leave it out. In our tests on six compounds, our DFT code and VASP differed by 0.01 eV per atom on average in the coupling's effect on the formation energy.", "The hull is built from a list of measured and predicted phases of these elements, in the same method. Most of those were relaxed by a learned potential and then loosely by DFT, which in a few left the potential's cell as it was.", "In our tests the cohesive energies of 22 transition metals missed by 0.4 eV per atom on average, and a compound carries its elements' errors in proportion.", "The states at the Fermi level are averaged over about 0.1 eV.", "A label such as Ir1 counts that element's sites, in the structure's order.", "The formation energy is relative to hcp Mg, fcc Ir, fcc Al and diamond Si.", "Our list of phases has no other structure of this formula, so none was compared."], "structure": {"cell": {"a": 3.926, "c": 10.331}, "sites": [["Mg", "2g", 0, 0.5, 0.2445], ["Ir", "1a", 0, 0, 0], ["Ir", "1b", 0.5, 0.5, 0], ["Ir", "2g", 0, 0.5, 0.6444], ["Al", "1c", 0.5, 0.5, 0.5], ["Si", "1d", 0, 0, 0.5], ["Si", "2g", 0, 0.5, 0.872]], "relaxed_in": "r²SCAN", "before_relaxation": {"source": "a calculated one from the Alexandria database", "space_group": "P-4m2", "cell": {"a": 3.949, "c": 10.436}, "sites": [["Mg", "2g", 0, 0.5, 0.2448], ["Ir", "1a", 0, 0, 0], ["Ir", "1b", 0.5, 0.5, 0], ["Ir", "2g", 0, 0.5, 0.6446], ["Al", "1c", 0.5, 0.5, 0.5], ["Si", "1d", 0, 0, 0.5], ["Si", "2g", 0, 0.5, 0.8715]]}}, "values": {"formation_energy_eV_per_atom": -0.747, "energy_above_hull_meV_per_atom": 61, "cohesive_energy_eV_per_atom": 5.7, "band_gap_eV": 0.0, "states_at_fermi_level_per_eV_per_atom": 0.26, "unenhanced_sommerfeld_coefficient_mJ_per_K2_per_mol_of_atoms": 0.61, "density_g_per_cm3": 9.69, "volume_Å3_per_atom": 15.92, "magnetic_order": "none", "formation_energy_with_spin_orbit_eV_per_atom": -0.727, "band_gap_with_spin_orbit_eV": 0.0, "states_at_fermi_level_with_spin_orbit_per_eV_per_atom": 0.28, "dimensions_of_bonding": 3, "is_polar": false, "nearest_neighbours_Å": {"Ir–Si": 2.35, "Ir–Al": 2.47, "Mg–Ir": 3.0}, "neighbours": {"Mg": "8 Ir (4 at 3.00 and 4 at 3.20 Å), 6 Si (4 at 3.03 and 2 at 3.29 Å) and 2 Al at 3.29 Å [1 more Si at 3.85 Å]", "Ir1 and Ir2": "4 Si at 2.37 Å, 4 Ir at 2.78 Å and 4 Mg at 3.20 Å", "Ir3": "3 Si (1 at 2.35 and 2 at 2.47 Å), 2 Al at 2.47 Å and 4 Mg at 3.00 Å", "Al": "4 Ir at 2.47 Å, 4 Si at 2.78 Å and 4 Mg at 3.29 Å [distorted cuboctahedron]", "Si1": "4 Ir at 2.47 Å, 4 Al at 2.78 Å and 4 Mg at 3.29 Å [distorted cuboctahedron]", "Si2": "5 Ir (1 at 2.35 and 4 at 2.37 Å) and 4 Mg at 3.03 Å"}, "shortest_distances_of_other_pairs_Å": {"Si–Si": 3.83, "Mg–Mg": 3.93, "Al–Al": 3.93}, "lowest_mixture_of_other_formulas": [{"formula": "MgIrSi", "space_group": "Pnma", "share_of_atoms": 0.6, "formation_energy_eV_per_atom": -0.757, "structure_is_from": "OQMD"}, {"formula": "IrAl", "space_group": "Pm-3m", "share_of_atoms": 0.2, "formation_energy_eV_per_atom": -1.037, "structure_is_from": "the Materials Project"}, {"formula": "IrSi", "space_group": "Pnma", "share_of_atoms": 0.2, "formation_energy_eV_per_atom": -0.731, "structure_is_from": "the Materials Project"}], "energy_above_that_mixture_meV_per_atom": 61}, "notes_on_the_results": {"notes": ["No lower state came from starting with parallel spins."]}, "run_times": {"relaxation_and_ground_state": ["The learned potential PET-MAD, first guess at the structure, which DFT may not use (10 atoms): 18 s on 4 vCPUs (Intel Xeon).", "Our DFT code, r²SCAN single point, 5 runs (10 atoms): from 19 s (196 k-points, light settings) to 46 s (588 k-points) on 4 vCPUs (Intel Xeon), summing to 2.5 min.", "Our DFT code, r²SCAN relaxation, 2 runs (10 atoms): 9 s (256 k-points, 6 steps) and 11 s (588 k-points, 5 steps) on 16 vCPUs (AMD EPYC).", "Our DFT code, r²SCAN single point with band energies (10 atoms, 294 k-points, bands at 149 k-points): 7 s on 16 vCPUs (AMD EPYC).", "Our DFT code, r²SCAN single point with density of states (10 atoms, 128 k-points, 1,024-point k-mesh for the density of states): 34 s on 4 vCPUs (Intel Xeon).", "Our DFT code, r²SCAN+SOC single point with density of states (10 atoms, 128 k-points, 1,024-point k-mesh for the density of states): 17 s on 16 vCPUs (AMD EPYC).", "Together these used 25 vCPU-minutes."]}}